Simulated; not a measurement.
{"formula": "HoOsB2", "space_group": "Pnma", "property": "relaxed structure and formation energy", "method": {"name": "r²SCAN", "program": "our DFT code", "known_error": "On compounds of trivalent lanthanides with 4f in the core in our tests, it missed measured volumes by 1.5% and five formation enthalpies by 0.1 eV per atom on average. Its competing phases and elements may have used one too. Put on one zero, their energies agreed within 0.13 meV per atom in nine of ten, but about one magnetic run in fifty ended in another state."}, "notes": ["A learned potential took the relaxation's first steps, and DFT finished it. No distortion of lower symmetry was looked for, except any that an order of spins or orbitals brings, so the crystal may be unstable against one.", "The values with spin–orbit coupling rest on a further run, with no atom moved. All the others leave it out. The coupling's change in the states at the Fermi level is from a coarse mesh of k-points, which in our tests left it up to 0.06 per eV per atom off.", "The hull is built from a list of measured and predicted phases of these elements, in the same method. Most of those were relaxed by a learned potential and then loosely by DFT, which in a few left the potential's cell as it was.", "The states at the Fermi level are averaged over about 0.1 eV.", "The formation energy is relative to hcp Ho (taken without spin, though weak 5d moments would lower it by about 20 meV per atom), hcp Os and α-rhombohedral B.", "Our list of phases has no other structure of this formula, so none was compared.", "Ho is calculated as trivalent, with its 4f electrons held in the core, so their moment and levels are left out. Its PAW file is pslibrary's, regenerated with an added f projector that was set by agreement with VASP.", "Holding 4f in the core leaves false steps in formation energy from one lanthanide to the next. The energy above the hull mostly cancels these steps. A frozen 4f shell overstates the lanthanides' contraction. In our r²SCAN tests against measured cells, insulators' volumes were typically 2% too large with Pr or Nd and 1 to 2% too small with Dy to Tm, against 0.5% too large with Y, La or Lu.", "Its values with spin–orbit coupling are our DFT code's without it, plus the changes that VASP finds in r²SCAN, since our DFT code can't add it with our PAW files that hold 4f electrons in the core."], "structure": {"cell": {"a": 5.851, "b": 5.284, "c": 6.346}, "sites": [["Ho", "4c", 0.0093, 0.25, 0.1653], ["Os", "4c", 0.1771, 0.25, 0.6807], ["B", "8d", 0.1378, 0.582, 0.4605]], "relaxed_in": "r²SCAN", "before_relaxation": {"source": "a calculated one from the Materials Project", "space_group": "Pnma", "cell": {"a": 5.861, "b": 5.289, "c": 6.346}, "sites": [["Ho", "4c", 0.0098, 0.25, 0.1654], ["Os", "4c", 0.1766, 0.25, 0.6803], ["B", "8d", 0.1379, 0.5823, 0.4611]]}}, "values": {"formation_energy_eV_per_atom": -0.67, "energy_above_hull_meV_per_atom": 0, "band_gap_eV": 0.0, "states_at_fermi_level_per_eV_per_atom": 0.36, "unenhanced_sommerfeld_coefficient_mJ_per_K2_per_mol_of_atoms": 0.84, "density_g_per_cm3": 12.75, "volume_Å3_per_atom": 12.26, "magnetic_order_without_4f_moments": "none", "formation_energy_with_spin_orbit_eV_per_atom": -0.668, "band_gap_with_spin_orbit_eV": 0.0, "states_at_fermi_level_with_spin_orbit_per_eV_per_atom": 0.31, "dimensions_of_bonding": 3, "is_polar": false, "nearest_neighbours_Å": {"B–B": 1.78, "Os–B": 2.23, "Ho–B": 2.6}, "neighbours": {"Ho": "8 B at 2.60 to 2.91 Å, 7 Os at 2.93 to 3.42 Å and 4 Ho (2 at 3.12 and 2 at 3.38 Å)", "Os": "6 B (2 at 2.23, 2 at 2.25 and 2 at 2.26 Å), 7 Ho at 2.93 to 3.42 Å and 2 Os at 3.06 Å", "B": "2 B at 1.78 and 1.90 Å (117° apart), 3 Os (1 at 2.23, 1 at 2.25 and 1 at 2.26 Å) and 4 Ho at 2.60 to 2.91 Å"}, "lowest_mixture_of_other_formulas": [{"formula": "Ho2OsB6", "space_group": "Pbam", "share_of_atoms": 0.75, "formation_energy_eV_per_atom": -0.757, "structure_is_from": "the Materials Project"}, {"formula": "HoOs2", "space_group": "P6_3/mmc", "share_of_atoms": 0.25, "formation_energy_eV_per_atom": -0.389, "structure_is_from": "the Materials Project"}], "energy_above_that_mixture_meV_per_atom": -5}, "notes_on_the_results": {"notes": ["The relaxed crystal is itself among the listed phases, one from the Materials Project, and the Materials Project or the COD lists a sample in its space group.", "No lower state came from starting with parallel or opposed spins."]}, "run_times": {"relaxation_and_ground_state": ["The learned potential PET-OMat, first guess at the structure, which DFT may not use (16 atoms): 7 s on 4 vCPUs (Intel Xeon).", "Our DFT code, r²SCAN single point, 3 runs (16 atoms): from 13 s (160 k-points, light settings) to 14 s (180 k-points, light settings) on 4 vCPUs (AMD EPYC), summing to 41 s.", "Our DFT code, r²SCAN single point, 9 runs: from 8 s (16 atoms, 160 k-points, spin-polarised, light settings) to 24 s (32 atoms, 90 k-points, spin-polarised, light settings) on 16 vCPUs (AMD EPYC), summing to 1.9 min.", "Our DFT code, r²SCAN relaxation (16 atoms, 200 k-points, 6 steps): 13 s on 16 vCPUs (AMD EPYC).", "Our DFT code, r²SCAN single point with band energies (16 atoms, 240 k-points, bands at 210 k-points): 13 s on 16 vCPUs (AMD EPYC)."]}}